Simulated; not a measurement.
{"formula": "Sc3Zn11", "space_group": "Immm", "property": "optical response and colour of a metal", "method": {"name": "r²SCAN", "program": "dft", "known_error": "In our tests on 21 metals, its reflectance near 633 nm missed the measured one by 4 percentage points in the median, but by 19 to 28 in copper, TiN and AuAl₂, and in an earlier test by 38 in VN."}, "notes": ["The spectrum is that of independent particles, without local fields or spin–orbit coupling. The free electrons' damping isn't calculated, but taken as 0.1 eV. The transitions between bands are smeared by 0.1 eV, and their lifetimes, which would smooth peaks and dips, are left out.", "A reflectance is a flat surface's at normal incidence, and the colour is that of its mirror reflection in daylight. They and ε are means over polarisations. The film is free-standing and has that mean ε, and the sunlight is AM1.5G. The sphere is far smaller than the wavelength, and a value for a range is a mean over photon energy. The dip is the lowest clear local minimum from 390 to 750 nm, and its place is only rough.", "The lowest plasmon is taken as the first energy at which ε₁ rises through zero with an ε₂ under 2, or under 5 if that zero is sharp. The strongest peak of energy loss can lie far higher. Over 8 eV ε₁ often grazes zero, so the plasmon can be many eV wide, and another zero could have counted. Its energy hasn't been tested against measurement."], "structure": {"cell": {"a": 4.179, "b": 8.883, "c": 12.063}, "sites": [["Sc", "2a", 0, 0, 0], ["Sc", "4i", 0, 0, 0.29], ["Zn", "2d", 0.5, 0, 0.5], ["Zn", "4h", 0, 0.1763, 0.5], ["Zn", "8l", 0, 0.2802, 0.1379], ["Zn", "8l", 0, 0.3638, 0.3437]], "relaxed_in": "r²SCAN", "starting_structure": "a calculated one from the Open Quantum Materials Database"}, "values": {"unscreened_plasma_energy_of_free_electrons_eV": 4.15, "least_unscreened_plasma_energy_over_polarisations_eV": 3.51, "polarisation_of_plasmon_and_onset": "along a", "lowest_plasmon_eV": 13.14, "interband_onset_eV": null, "reflectance_percent": {"450 nm": 48, "550 nm": 53, "633 nm": 58, "650 nm": 59}, "permittivity_at_633_nm": {"ε1": -6.2, "ε2": 16}, "dip_in_reflectance": {"wavelength_nm": 400, "reflectance_percent": 44}, "interband_ε2": {"0.5 eV": 85, "0.75 eV": 56, "1 eV": 48, "1.25 eV": 35, "1.5 eV": 21, "2 eV": 15, "3 eV": 12, "5 eV": 8.6}, "plasmonic_quality_−ε1/ε2_at_633_nm": 0.39, "colour_CIELAB": {"L*": 78, "a*": 2, "b*": 5, "C*": 6}, "sunlight_absorbed_by_an_opaque_piece_percent": 37, "daylight_through_a_10_nm_film_percent": 30, "width_of_hyperbolic_range_eV": 0.0, "absorption_of_a_small_sphere_in_water_um2_per_um3": {"400 to 700 nm": 18, "700 to 1350 nm": 4.7}, "mean_interband_ε2_from_800_to_2500_nm": 46}, "ground_state": {"method": "r²SCAN", "program": "dft", "energy_above_hull_meV_per_atom": 11, "magnetic_order": "none"}, "notes_on_the_results": {"notes": ["The free electrons' plasma energy is 4.15 eV (4.9 along a, 3.9 along b and 3.5 along c). The plasmon is given for light polarised along a, where the crystal conducts best. That polarisation's ε₁ first rises through zero at 2.15 eV, but with an ε₂ of 11 that is too damped to count as a plasmon. The lowest zero that is sharp, or has little loss, is the plasmon at 13.14 eV.", "Up to 8 eV, the mean ε₂ of the transitions between bands has a local peak of 15 at 3.6 eV. For light polarised along a, the ε₂ of the transitions between bands is already over 1 at 0.3 eV, the lowest energy that is looked at, so no onset is given. A clear window, in which it stays under 1 just above the plasmon, is looked for only where the plasmon lies under 5 eV.", "At 633 nm, by axis, ε is −3.4 + 12i along a, −11 + 19i along b and −4.0 + 16i along c. Depending on the polarisation, it reflects 52% along a, 66% along b and 56% along c, a contrast of 14 points.", "The absorption of a small sphere of it in water has no strong, clear peak between 0.5 and 5 eV, but rises to 56 μm² per μm³ by 5 eV. The sphere's plasmon needs ε₁ near −3.5 and a small ε₂.", "From 2.16 eV to 3.18 eV, ε₁ is negative for one polarisation and positive for another, and that is the widest of several such stretches. But to count as hyperbolic it has to be larger in size than ε₂ in both, and no such range is 0.05 eV wide. Within that stretch it comes nearest at 2.40 eV, where ε is 4.2 + 13i along a, −5.7 + 12i along b and −4.0 + 15i along c."]}, "run_times": {"this_property": ["r²SCAN single point with independent-particle optics (14 atoms, 288 k-points, 144-point k-mesh for the optics, 167 bands, k·p interpolation between the k-points): 1.9 min on 4 vCPUs (AMD EPYC)."]}}